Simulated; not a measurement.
{"formula": "CsTlI4", "space_group": "P2_1/c", "property": "orbital make-up of the electronic states", "method": {"name": "r²SCAN+rVV10, with Löwdin's projections of the states", "program": "our DFT code", "known_error": "In our tests on 61 crystals, our DFT code and VASP agreed within 0.05 eV on a centre and 1 point on a share nine times in ten, but another choice of orbitals often changes a share by 10 to 60% of itself, and typically moves a centre by 0.1 eV, or by 0.3 for an early metal's d and 0.7 for a metal's p."}, "notes": ["Our DFT code projects the states on free atoms' orbitals, made orthogonal by Löwdin's method, and our own script averages over energy, so counts and shares are approximate.", "A shell's centre is the mean energy of the middle 80% of its filled states, over all its element's atoms, and its marks are the means around their 10% and 90% points. Its count includes its share of the bonds, so a formally empty shell has one too.", "Energies are from the valence-band top, and states are counted down to −17 eV. A shell may have gaps between its marks, so its centre is a mean and needn't be a level. Weight in a distant band can pull a mark far out, and the centre too.", "The shares of the highest filled and the lowest empty state are means over any states that are degenerate with them. Those within 0.3 eV can differ, since a flatter band nearby can outweigh that state.", "The rest of the states lies in shells that aren't named, such as most elements' outer s, or in no orbital, as between the atoms. Most metals' empty p shells aren't projected on, so their neighbours' counts and shares take in part of that weight.", "The empty d shell of Cs isn't projected on, so the other atoms' shares take in part of that weight.", "These states are calculated without spin–orbit coupling, which would split Cs 5p, I 5p and Tl 6p.", "The remaining notes are on the crystal's structure and ground state.", "The gap of a halide in r²SCAN+rVV10 is typically 25 to 35% too narrow, by our tests.", "With spin–orbit coupling a gap in r²SCAN+rVV10 is usually too narrow, so it needn't be nearer the real one than the gap without."], "caution": "The crystal's structure or ground state is in some doubt; see the notes after the results.", "values": {"filled_shells": {"Cs 5p": {"electrons_per_atom": 6.0, "centre_eV": -7.56, "lower_mark_eV": -7.6, "upper_mark_eV": -7.5}, "Tl 6s": {"electrons_per_atom": 1.3, "centre_eV": -6.19, "lower_mark_eV": -11.5, "upper_mark_eV": -5.4}, "Tl 6p": {"electrons_per_atom": 1.6, "centre_eV": null, "lower_mark_eV": null, "upper_mark_eV": -1.4}, "I 5p": {"electrons_per_atom": 5.3, "centre_eV": -1.32, "lower_mark_eV": -3.0, "upper_mark_eV": -0.4}}, "shares_within_0.3_eV_of_the_valence_band_top_percent": {"I 5p": 98, "the rest": 1}, "shares_within_0.3_eV_of_the_conduction_band_bottom_percent": {"I 5p": 60, "Tl 6s": 34, "Tl 6p": 1, "the rest": 5}, "shares_of_the_highest_filled_state_percent": {"I 5p": 99, "the rest": 1}, "shares_of_the_lowest_empty_state_percent": {"I 5p": 59, "Tl 6s": 37, "the rest": 5}}, "structure": {"cell": {"a": 7.224, "b": 18.66, "c": 8.445, "beta": 104.43}, "sites": [["Cs", "4e", 0.1898, 0.1322, 0.2902], ["Tl", "4e", 0.1876, 0.6276, 0.7965], ["I", "4e", 0.209, 0.1564, 0.7931], ["I", "4e", 0.2758, 0.5459, 0.0857], ["I", "4e", 0.2768, 0.5441, 0.5521], ["I", "4e", 0.3492, 0.7367, 0.3635]], "relaxed_in": "r²SCAN+rVV10", "starting_structure": "a calculated one from the Materials Project"}, "ground_state": {"method": "r²SCAN+rVV10", "program": "our DFT code", "energy_above_hull_meV_per_atom": 24, "magnetic_order": "none"}, "notes_on_the_results": {"notes": ["Part of Tl 6p lies far down, among the s bands, which pull its lower mark down to −12.2 eV, and can pull its centre too, which comes out at −4.57 eV, so neither is given as a value.", "The highest energy at which Cs 5p holds most of the states is −7.53 eV, and the next band begins 1.65 eV above that.", "The remaining notes are on the crystal's structure and ground state.", "The ground state's band edges weren't searched for again with spin–orbit coupling, so its gap with that may be too wide."]}, "run_times": {"this_property": ["Our DFT code, r²SCAN+rVV10 single point with density of states (24 atoms, 36 k-points, 168-point k-mesh for the density of states): 3.1 min on 16 vCPUs (AMD EPYC)."]}}